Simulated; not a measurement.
{"formula": "MnPd3", "space_group": "I4/mmm", "property": "surface energy and work function", "of": {"face": "(1 0 1)", "terminations": ["Pd, with Pd at 0.47 Å, Pd at 0.95 Å, Pd at 1.42 Å and Pd at 1.89 Å beneath it as cut", "Mn, with Pd at 0.47 Å and Mn at 0.94 Å beneath it as cut"]}, "method": {"name": "r²SCAN on a slab", "program": "dft", "known_error": "In our r²SCAN tests on four faces of Fe and Ni, work functions were 0.25 to 1.0 eV too low, and Fe's mean surface energy matched measurement; other magnets' are untested."}, "notes": ["The slab was started in the crystal's magnetic order, and no other was tried at the face.", "The surface stress is rough: in our test on one face of a metal, it went from 0.8 to 1.9 N/m with the mesh and the thickness.", "The moments are sizes, for each element's outermost atoms, however deep those lie. Each is within a sphere whose radius is about 0.4 of its atom's shortest bond, so a change in that bond at the face changes the value by that alone.", "The cut breaks 31.8 Mn–Pd (2.75 to 2.77 Å) and 25.5 Pd–Pd (2.76 Å) bonds per nm², for the two new faces together.", "The slab's two sides differ, so its energy and stress are their means, and any pair of numbers is in the order of the terminations.", "The slab is bare and stoichiometric. A learned potential (PET-OMat) chose its cut and starting positions, from which r²SCAN relaxed it, with its middle held. A reconstruction may have been missed, and no other thickness was tried.", "The remaining notes are on the crystal's structure and ground state.", "r²SCAN can give a metal moments that are too large, or that the real one lacks, and can choose the wrong order."], "structure": {"cell": {"a": 3.897, "c": 15.656}, "sites": [["Mn", "4e", 0, 0, 0.1243], ["Pd", "4c", 0, 0.5, 0], ["Pd", "4d", 0, 0.5, 0.25], ["Pd", "4e", 0, 0, 0.3749]], "relaxed_in": "r²SCAN", "starting_structure": "a measured one from the Crystallography Open Database", "slab": {"atoms": 48, "thickness_A": 11.3, "surface_cell": {"a": 3.9, "b": 16.13, "gamma": 90.0}}}, "values": {"mean_surface_energy_J_per_m2": 1.84, "work_function_eV": [4.8, 4.22], "mean_tensile_surface_stress_averaged_over_directions_N_per_m": 1.5, "outer_atoms_move_out_from_slab_middle_A": [{"Pd": -0.18}, {"Mn": -0.19}], "moment_within_spheres_of_topmost_atoms_μB": [{"Mn": 4.11}, {"Mn": 4.29}], "their_moment_within_spheres_in_the_crystal_μB": [{"Mn": 4.2}, {"Mn": 4.2}]}, "ground_state": {"method": "r²SCAN", "program": "dft", "energy_above_hull_meV_per_atom": 0, "magnetic_order": "antiferromagnetic"}, "notes_on_the_results": {"notes": ["Another cut of this face gives 1.81 J/m²."]}, "run_times": {"this_property": ["The learned potential PET-OMat, first guess at the structure, which DFT may not use (16 atoms): 12 s on 4 vCPUs (AMD EPYC).", "The learned potential PET-OMat, screening and relaxations of candidate slabs, 3 runs (at most 96 atoms): from 28 s (1 face) to 2.2 min (13 faces) on 16 vCPUs, summing to 3.7 min.", "r²SCAN relaxation in a fixed cell, 5 runs (spin-polarised, cell with vacuum): from 2.2 min (16 atoms, 100 k-points, 3 steps) to 90 min (80 atoms, 14 k-points, 3 steps) on 16 vCPUs, summing to 2.5 h.", "r²SCAN single point, 3 runs (spin-polarised, cell with vacuum): from 7.5 min (48 atoms, 56 k-points) to 15 min (80 atoms, 30 k-points) on 32 vCPUs (AMD EPYC), summing to 32 min.", "r²SCAN single point, 5 runs (16 atoms, spin-polarised): from 41 s (980 k-points) to 13 min (870 k-points) on 16 vCPUs (AMD EPYC), summing to 20 min.", "Together these used 63 vCPU-hours.", "These runs were for 5 cuts of its faces together."]}}